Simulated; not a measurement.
{"formula": "Zr3Cu4Si2", "space_group": "P-62m", "property": "core-level shift in X-ray photoemission", "of": {"line": "Cu 2p", "reference": "copper, in space group 225"}, "method": {"name": "r²SCAN without spin–orbit coupling, with a core electron lifted to the Fermi level on one atom in a supercell of 54 atoms, and the valence electrons relaxed (ΔSCF). Our own script subtracts the reference crystal's result", "program": "VASP 6.6.1", "known_error": "In our tests on 43 lines of metals it missed the measured shifts by 0.3 eV on average, and Pd's and Pt's in intermetallics were about 0.6 too high."}, "notes": ["The sites of Cu are numbered as the structure lists them, and a value without a site is the mean over its atoms.", "A positive shift is a higher binding energy than the reference's. The initial-state part is from the level's depth in the ground state, and the screening part is positive where the hole is screened less well than in the reference. Satellites, vibrations and surfaces are left out.", "The level's depth is from the crystal's own cell, and the screening part from two runs of the supercell with the same settings, with the hole and without. There the hole's atom is a species of its own, and the others may have softer PAW files.", "The reference was calculated at its measured structure."], "values": {"binding_energy_from_the_fermi_level_eV": 933.17, "binding_energy_shift_eV": 0.47, "initial_state_part_eV": 0.68, "screening_part_eV": -0.21, "binding_energy_from_the_fermi_level_by_site_eV": {"Cu1": 933.27, "Cu2": 933.13}, "binding_energy_shift_by_site_eV": {"Cu1": 0.57, "Cu2": 0.43}, "initial_state_part_by_site_eV": {"Cu1": 0.71, "Cu2": 0.67}, "screening_part_by_site_eV": {"Cu1": -0.14, "Cu2": -0.24}, "counted_from": "the Fermi level", "reference_counted_from": "the Fermi level"}, "structure": {"cell": {"a": 6.332, "c": 3.987}, "sites": [["Zr", "3f", 0.4101, 0, 0], ["Cu", "1a", 0, 0, 0], ["Cu", "3g", 0.7539, 0, 0.5], ["Si", "2d", "1/3", "2/3", 0.5]], "relaxed_in": "r²SCAN", "starting_structure": "a measured one from the Crystallography Open Database"}, "ground_state": {"method": "r²SCAN", "program": "our DFT code", "energy_above_hull_meV_per_atom": 0, "magnetic_order": "none"}, "run_times": {"this_property": ["VASP, r²SCAN ground state with its core levels, 2 runs: 18 s (1 atom, 26×26×26 k-mesh) and 79 s (9 atoms, 832 k-points) on 16 vCPUs (AMD EPYC).", "VASP, r²SCAN ΔSCF core-level binding energy from a ground state and a core-hole run, 3 runs: from 3.9 min (27 atoms, 4×4×4 k-mesh) to 18 min (54 atoms, 36 k-points) on 16 vCPUs (AMD EPYC), summing to 38 min.", "Together these used 11 vCPU-hours.", "Its runs, timed or not, include those on its reference."]}}